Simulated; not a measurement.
{"formula": "RbKPt2O4", "space_group": "Amm2", "property": "band gap", "method": {"name": "HSE06, without phonons or spin–orbit coupling", "program": "dft", "known_error": "In our one test on a magnet of a 4d or 5d metal HSE06's gap was about 2 eV wider than the measured one, and in 44 magnetic insulators of 3d metals it missed by 0.7 eV on average."}, "notes": ["Whether the gap is direct is judged in the zone of the magnetic cell, which is twice as large as the crystal's primitive cell and folds its bands.", "Spin–orbit coupling, which is left out, may change this gap.", "The remaining notes are on the crystal's structure and ground state.", "The magnetic orders were compared without spin–orbit coupling, which is strong on Pt, and can change which is lowest.", "r²SCAN can choose the wrong magnetic order, or give one to a crystal that really has none."], "caution": "Some of these results are doubtful; see the notes after them.", "values": {"band_gap_eV": 1.34, "gap_type": "direct", "least_direct_gap_eV": 1.34, "band_gap_with_spin_orbit_eV": null, "sizes_of_the_largest_moments_within_atomic_spheres_μB": {"Pt": 0.37, "O": 0.31}}, "structure": {"cell": {"a": 6.048, "b": 4.659, "c": 11.768}, "sites": [["Rb", "2a", 0, 0, 0], ["K", "2b", 0.5, 0, 0.3967], ["Pt", "2a", 0, 0, 0.7], ["Pt", "2b", 0.5, 0, 0.6946], ["O", "4c", 0.2481, 0, 0.59], ["O", "4c", 0.2582, 0, 0.8041]], "relaxed_in": "r²SCAN", "starting_structure": "a calculated one from the Open Quantum Materials Database"}, "ground_state": {"method": "r²SCAN", "program": "dft", "energy_above_hull_meV_per_atom": 33, "band_gap_eV": 0.46, "band_gap_with_spin_orbit_eV": 0.4, "magnetic_order": "antiferromagnetic"}, "notes_on_the_results": {"notes": ["HSE06 can hold up moments and open a false gap in a compound of a 4d or 5d metal that is really a metal, as many ruthenates and molybdates are.", "HSE06 with spin–orbit coupling isn't set up here for magnets. The change that the coupling makes in r²SCAN would leave a gap of 1.28 eV, but what it does to this partly filled shell there needn't hold in HSE06.", "The remaining notes are on the crystal's structure and ground state.", "A non-collinear magnetic order, of which none was calculated, is likely to be lower."]}, "run_times": {"this_property": ["HSE06 single point with band energies (16 atoms, 36 k-points, bands at 10 k-points, spin-polarised): 3.6 min on 16 vCPUs (AMD EPYC)."]}}